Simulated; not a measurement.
{"formula": "Na2NbO3F", "space_group": "P4/nmm", "property": "refractive index and optical absorption", "method": {"name": "r²SCAN by independent particles, moved to HSE06's gap, without excitons, local fields, phonons or spin–orbit coupling", "program": "dft", "known_error": "In our tests on 54 crystals with direct gaps over 1.2 eV, it missed the refractive index measured below the gap by 3% on average, while Abbe numbers were about a quarter too high, and absorption near the edge was often only half the measured."}, "notes": ["The onsets share the error of HSE06's gap. In our tests on 25 oxides of early transition metals to which it gave 2 to 4 eV, HSE06 missed the measured gap, mostly an edge of absorption, by 0.4 eV on average, and was usually too wide.", "The remaining notes are on the crystal's structure and ground state.", "The gap in r²SCAN is typically 20 to 30% too narrow, by our tests."], "structure": {"origin_choice": 2, "cell": {"a": 3.913, "c": 12.127}, "sites": [["Na", "2c", 0.25, 0.25, 0.0949], ["Na", "2c", 0.25, 0.25, 0.3977], ["Nb", "2c", 0.25, 0.25, 0.7583], ["O", "2c", 0.25, 0.25, 0.9083], ["O", "4f", 0.75, 0.25, 0.2614], ["F", "2c", 0.25, 0.25, 0.5784]], "relaxed_in": "r²SCAN", "starting_structure": "a calculated one from the Open Quantum Materials Database"}, "values": {"refractive_index_at_long_wavelengths": 1.84, "electronic_permittivity": 3.38, "refractive_index_at_589_nm": 1.89, "refractive_index_at_589_nm_by_polarisation": {"across c": 1.92, "along c": 1.81}, "birefringence_at_long_wavelengths": 0.09, "birefringence_at_589_nm": 0.113, "abbe_number": 24, "onset_of_direct_absorption_at_1_per_μm_eV": 4.1, "onset_above_band_gap_eV": 0.88, "onset_of_direct_absorption_at_10_per_μm_eV": 5.13, "direct_absorption_at_589_nm_per_μm": 0, "efficiency_of_an_ideal_solar_cell_0.5_μm_thick_by_direct_absorption_percent": 0.0}, "ground_state": {"method": "r²SCAN", "program": "dft", "energy_above_hull_meV_per_atom": 57, "magnetic_order": "none"}, "notes_on_the_results": {"notes": ["Every transition is moved up by 0.98 eV, which makes the least direct gap 4.10 eV, as in HSE06. The band gap in HSE06 is 3.23 eV, and without phonons nothing is absorbed between the two.", "The transition across r²SCAN's least direct gap, at Γ, is allowed: its Kane energy 2|p|²/m is 3.45 eV, as a mean over polarisations (5.2 across c and 0.00 along c). Several states lie at each end, and the Kane energy is summed over those at one end.", "Some polarisation reaches 1 per μm at 4.10 eV, and at 5.97 eV all of them do, a spread of 1.87 eV. By axis, it is first reached at 4.10 eV across c and 5.97 eV along c.", "Up to 11 eV, the mean ε₂, smoothed by 0.1 eV, has a peak of 8.1 at 6.5 eV."]}, "run_times": {"this_property": ["HSE06 single point with band energies (14 atoms, 50 k-points, bands at 2 k-points): 15 s on 16 vCPUs (Intel Xeon).", "r²SCAN single point with independent-particle optics (14 atoms, 100 k-points, 50-point k-mesh for the optics, 107 bands, k·p interpolation between the k-points): 53 s on 4 vCPUs (Intel Xeon).", "r²SCAN single point with independent-particle optics (14 atoms, 100 k-points, 1 k-point for the optics, 33 empty bands): 16 s on 4 vCPUs (Intel Xeon).", "Together these used 8.6 vCPU-minutes."]}}